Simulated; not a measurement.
{"formula": "Ni6RhZn", "space_group": "P4/mmm", "property": "orbital make-up of the electronic states", "method": {"name": "r²SCAN, with Löwdin's projections of the states", "program": "our DFT code", "known_error": "In our tests on 61 crystals, our DFT code and VASP agreed within 0.05 eV on a centre and 1 point on a share nine times in ten, but another choice of orbitals often changes a share by 10 to 60% of itself, and typically moves a centre by 0.1 eV, or by 0.3 for an early metal's d and 0.7 for a metal's p."}, "notes": ["Our DFT code projects the states on free atoms' orbitals, made orthogonal by Löwdin's method, and our own script averages over energy, so counts and shares are approximate.", "A shell's centre is the mean energy of the middle 80% of its filled states, over all its element's atoms, and its marks are the means around their 10% and 90% points. Its count includes its share of the bonds, so a formally empty shell has one too.", "In our tests against measurement (in arXiv:1505.05245 and arXiv:2007.11150), r²SCAN put the d states of Zn and Cd 1.6 to 3.2 eV too high.", "Energies are from the Fermi level, and states are counted down to −12 eV, or −17 for Zn 3d. A shell may have gaps between its marks, so its centre is a mean and needn't be a level. Weight in a distant band can pull a mark far out, and the centre too.", "Densities of states are of both spins, and are converged to about 5%, except beside narrow peaks and in dips. Those at the Fermi level are averaged over about 0.1 eV, so beside a steep edge they take in its tail.", "The rest of the states lies in shells that aren't named, such as most elements' outer s, or in no orbital, as between the atoms. Most metals' empty p shells aren't projected on, so their neighbours' counts and shares take in part of that weight.", "The remaining notes are on the crystal's structure and ground state.", "r²SCAN can give a metal moments that are too large, or that the real one lacks, and can choose the wrong order."], "caution": "The crystal's structure or ground state is in some doubt; see the notes after the results.", "values": {"filled_shells": {"Ni 3d": {"electrons_per_atom": 8.8, "centre_eV": -2.19, "lower_mark_eV": -4.2, "upper_mark_eV": -0.8}, "Rh 4d": {"electrons_per_atom": 8.4, "centre_eV": -3.31, "lower_mark_eV": -5.3, "upper_mark_eV": -0.7}, "Zn 3d": {"electrons_per_atom": 10.0, "centre_eV": -7.43, "lower_mark_eV": -7.6, "upper_mark_eV": -6.7}}, "states_at_the_fermi_level_per_eV_per_atom": 0.73, "mean_states_per_eV_per_atom_in_ranges_from_the_fermi_level": {"−1.5 to 0 eV": 1.64, "−0.3 to 0 eV": 0.66, "0 to 0.3 eV": 1.0, "0 to 1.5 eV": 0.63}, "shares_at_the_fermi_level_percent": {"Ni 3d": 74, "Rh 4d": 14, "the rest": 12}, "states_at_the_fermi_level_per_eV_per_atom_of_its_element": {"Ni 3d": 0.72, "Rh 4d": 0.81, "Zn 3d": 0.009}}, "structure": {"cell": {"a": 3.567, "c": 7.079}, "sites": [["Ni", "1a", 0, 0, 0], ["Ni", "1b", 0, 0, 0.5], ["Ni", "4i", 0, 0.5, 0.2521], ["Rh", "1c", 0.5, 0.5, 0], ["Zn", "1d", 0.5, 0.5, 0.5]], "relaxed_in": "r²SCAN", "starting_structure": "a calculated one from the Alexandria database"}, "ground_state": {"method": "r²SCAN", "program": "our DFT code", "energy_above_hull_meV_per_atom": 48, "magnetic_order": "ferromagnetic"}, "notes_on_the_results": {"notes": ["Within 1.5 eV of the Fermi level the density of states, per eV and atom and averaged over about 0.1 eV, is highest (2.43) at −1.40 eV. Within 1.5 eV of the Fermi level it is lowest (0.29) at the upper end of that range.", "The remaining notes are on the crystal's structure and ground state.", "The ground state leaves out spin–orbit coupling, which is strong on Rh, and can change or remove the moments, and with them the order and any gap."]}, "run_times": {"this_property": ["Our DFT code, r²SCAN single point with density of states (8 atoms, 500 k-points, 3,240-point k-mesh for the density of states, spin-polarised): 36 s on 16 vCPUs (Intel Xeon)."]}}